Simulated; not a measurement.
{"formula": "Ca2AuGa5", "space_group": "Cmcm", "property": "Bader charges", "method": {"name": "r²SCAN, with Bader's analysis of the density", "program": "our DFT code", "known_error": "In our tests on over 100 crystals, our DFT code's and VASP's mean charges of an element differed by 0.01 e in the median, and by about 0.3 e at most, in perchlorates, where our DFT code's match a calculation with all the electrons."}, "notes": ["Sites are numbered by element in the order of the structure's list, and are given only where an element's atoms differ by 0.05 e or more.", "A Bader charge is not an oxidation state: in a salt it's usually smaller, and in an alloy it also counts how the atoms share the space.", "Our own script averages the atoms' charges, and gives any maximum of the density on a bond between two like atoms of a non-metal or metalloid to those atoms.", "Electrons between the atoms, as in an electride, count as an atom's unless the density has a maximum there.", "The values leave out spin–orbit coupling."], "values": {"mean_charges_e": {"Ca": 1.4, "Au": -1.36, "Ga": -0.29}, "charges_of_unlike_sites_e": {"Ca1": 1.43, "Ca2": 1.36, "Ga1": -0.04, "Ga2": -0.38, "Ga3": -0.32}, "mean_basin_volumes_Å3": {"Ca": 14.1, "Au": 32.1, "Ga": 20.5}}, "structure": {"cell": {"a": 4.256, "b": 16.736, "c": 9.138}, "sites": [["Ca", "4a", 0, 0, 0], ["Ca", "4c", 0, 0.1956, 0.25], ["Au", "4c", 0, 0.5538, 0.25], ["Ga", "4c", 0, 0.4033, 0.25], ["Ga", "8f", 0, 0.1921, 0.6069], ["Ga", "8f", 0, 0.3525, 0.5253]], "relaxed_in": "r²SCAN", "starting_structure": "a calculated one from the Alexandria database"}, "ground_state": {"method": "r²SCAN", "program": "our DFT code", "energy_above_hull_meV_per_atom": 29, "magnetic_order": "none"}, "run_times": {"this_property": ["Our DFT code, r²SCAN single point with Bader charges (16 atoms, 270 k-points): 15 s on 16 vCPUs (AMD EPYC)."]}}